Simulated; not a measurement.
{"series": "Selective deposition: a molecule's loss from a layer of iPrOH [isopropanol] on bare Cu(111), by each co-reactant", "what_changes": "the co-reactant", "about": "These values are gathered from the members' own records, and the series may have further members that aren't given here. A pair of members is compared in the methods that have both. The methods disagree on it if two put it in opposite orders, each by more than any stated margin, and it's otherwise too close to tell if one is within that margin. Signs are counted likewise. A percentage is null where the mean size is within the margin. Agreement between methods doesn't show that they're right.", "quantities": [{"quantity": "the energy of the fastest reaction's top, from the reactants, in eV", "methods_and_checks": ["Each member is the first loss from one small, full layer, of a molecule from its better-held half (or of the nearest pairs, for a disulfide). A molecule's going back as it came is left out of the losses by heat. Which sorts were searched depends on what lies near those molecules, such as a proton of the face's, so a difference between members may be their packings' doing. A lower path, or another reaction altogether, may exist. Plane-wave PAW DFT on slabs in the DFT code. Learned potentials proposed the structures, r²SCAN+rVV10 converged them, and any other method is a single point on those. Energies have no zero-point terms. The fastest of the searched reactions is taken for each member, by transition-state theory at 250 °C and 10 Pa, so its sort can change along the series. No rate can exceed the gas's collisions with a site. A star marks what is bound to the surface, and an amorphous face is one small patch, whose sites may not be typical. A product can fall back until its by-product leaves, or until a further step uses it up, which is assumed to take a second. An H atom that splits off an arriving molecule on a metal is assumed not to return. This method's transition states missed our check against measurements: r²SCAN+rVV10 put 18 of 19, mostly of small molecules on silicon and metals, lower against the gas than experiments do, and was off by 0.38 eV on average (76% of their mean size, or 3.7 decades in a rate at 250 °C), and rev-vdW-DF2 by 0.30 eV (59%). A second check judged r²SCAN+rVV10's mean errors by pass marks that we fixed beforehand. Its measurements are mostly of small molecules, and its desorptions mostly of weakly bound ones, near 200 K. The 55 free-energy barriers to desorption from metals were 22% off, mostly too high, which passes, but is no better than guessing one value for all (rev-vdW-DF2 was 30% off, mostly too low, and misses). Without Au and Ag r²SCAN+rVV10's error is 32%, which would miss. The 31 on bare oxides and graphite were 18% off, which passes (rev-vdW-DF2 was 29% off, and misses). The 20 prefactors of desorption were 1.5 decades off, mostly too high, which only just passes, but is no better than guessing one value for all. The 16 free-energy barriers to a first reaction on metals were 26% off, mostly too low, which misses (rev-vdW-DF2 was 26% off, mostly too low, and misses). The 14 free-energy barriers to a layer's decomposition on metals were 51% off, mostly too high, which misses, and is no better than guessing one value for all (rev-vdW-DF2 was 50% off, and misses). The worst was four times too high, in a perfect layer that left its fragments no free site, and 3 more layers gave no value. The 10 chances that a precursor reacts at a collision were 4.2 decades off, too high in 8, which misses, and is no better than guessing one value for all (rev-vdW-DF2 was 4.0 decades off, too high in 8, and misses). About half of those references are our estimates from the dose that saturates a face, whereas the calculation is for its best site. The 12 chances that H₂ or CH₄ reacts at a collision with a metal were 1.6 decades off, too high in 12, which passes (rev-vdW-DF2 was 1.0 decades off, too high in 10, and passes). The 43 full layers' densities were 27% off, which misses. On metals the outcome was right for 42 of 43 molecules that react on heating, and 18 of 27 that leave whole, which misses. Another 5 of its slowest cases hadn't ended. No rate was checked for a precursor of Mo, Ru or Hf, on a native oxide, or for any precursor on a layer. These are calculated steps on ideal slabs, and no forecast of whether or where a film grows, even where the methods agree. A rule that we built on such steps called 22 of 50 published cases of selective deposition rightly (44%), where always saying “no selectivity” gets 25."], "members": [{"member": "H₂ [hydrogen]", "note": "C₃H₇O* + H₂ → iPrOH + H*. Its cell is the wider one. ", "r²SCAN+rVV10": 0.46, "rev-vdW-DF2": 0.48, "optB88-vdW": 0.54}, {"member": "H₂O [water]", "note": "C₃H₇O* + H₂O → iPrOH + OH*. In r²SCAN+rVV10 its products lie 0.77 eV above that top, which can matter more to its rate. Its cell is the wider one. ", "r²SCAN+rVV10": -0.23, "rev-vdW-DF2": -0.2, "optB88-vdW": -0.25}], "agreement": {"margin": 0.03, "all methods": {"on_each_member's_sign": {"agree": 2, "disagree": 0}, "on_each_pair's_order": {"agree": 1, "disagree": 0}}, "rev-vdW-DF2 against r²SCAN+rVV10": {"on_each_member's_sign": {"agree": 2, "disagree": 0}, "on_each_pair's_order": {"agree": 1, "disagree": 0}, "mean_difference": 0.025, "mean_absolute_difference_as_percent_of_the_mean_size": 7.2, "mean_absolute_difference_in_changes_between_members_as_percent_of_their_mean_size": 1.4}, "optB88-vdW against r²SCAN+rVV10": {"on_each_member's_sign": {"agree": 2, "disagree": 0}, "on_each_pair's_order": {"agree": 1, "disagree": 0}, "mean_difference": 0.03, "mean_absolute_difference_as_percent_of_the_mean_size": 14.5, "mean_absolute_difference_in_changes_between_members_as_percent_of_their_mean_size": 14.5}}}, {"quantity": "the fastest reaction's barrier from the bound molecule, in eV", "methods_and_checks": ["Each member is the first loss from one small, full layer, of a molecule from its better-held half (or of the nearest pairs, for a disulfide). A molecule's going back as it came is left out of the losses by heat. Which sorts were searched depends on what lies near those molecules, such as a proton of the face's, so a difference between members may be their packings' doing. A lower path, or another reaction altogether, may exist. Plane-wave PAW DFT on slabs in the DFT code. Learned potentials proposed the structures, r²SCAN+rVV10 converged them, and any other method is a single point on those. Energies have no zero-point terms. The fastest of the searched reactions is taken for each member, by transition-state theory at 250 °C and 10 Pa, so its sort can change along the series. No rate can exceed the gas's collisions with a site. A star marks what is bound to the surface, and an amorphous face is one small patch, whose sites may not be typical. A product can fall back until its by-product leaves, or until a further step uses it up, which is assumed to take a second. An H atom that splits off an arriving molecule on a metal is assumed not to return. This method's transition states missed our check against measurements: r²SCAN+rVV10 put 18 of 19, mostly of small molecules on silicon and metals, lower against the gas than experiments do, and was off by 0.38 eV on average (76% of their mean size, or 3.7 decades in a rate at 250 °C), and rev-vdW-DF2 by 0.30 eV (59%). A second check judged r²SCAN+rVV10's mean errors by pass marks that we fixed beforehand. Its measurements are mostly of small molecules, and its desorptions mostly of weakly bound ones, near 200 K. The 55 free-energy barriers to desorption from metals were 22% off, mostly too high, which passes, but is no better than guessing one value for all (rev-vdW-DF2 was 30% off, mostly too low, and misses). Without Au and Ag r²SCAN+rVV10's error is 32%, which would miss. The 31 on bare oxides and graphite were 18% off, which passes (rev-vdW-DF2 was 29% off, and misses). The 20 prefactors of desorption were 1.5 decades off, mostly too high, which only just passes, but is no better than guessing one value for all. The 16 free-energy barriers to a first reaction on metals were 26% off, mostly too low, which misses (rev-vdW-DF2 was 26% off, mostly too low, and misses). The 14 free-energy barriers to a layer's decomposition on metals were 51% off, mostly too high, which misses, and is no better than guessing one value for all (rev-vdW-DF2 was 50% off, and misses). The worst was four times too high, in a perfect layer that left its fragments no free site, and 3 more layers gave no value. The 10 chances that a precursor reacts at a collision were 4.2 decades off, too high in 8, which misses, and is no better than guessing one value for all (rev-vdW-DF2 was 4.0 decades off, too high in 8, and misses). About half of those references are our estimates from the dose that saturates a face, whereas the calculation is for its best site. The 12 chances that H₂ or CH₄ reacts at a collision with a metal were 1.6 decades off, too high in 12, which passes (rev-vdW-DF2 was 1.0 decades off, too high in 10, and passes). The 43 full layers' densities were 27% off, which misses. On metals the outcome was right for 42 of 43 molecules that react on heating, and 18 of 27 that leave whole, which misses. Another 5 of its slowest cases hadn't ended. No rate was checked for a precursor of Mo, Ru or Hf, on a native oxide, or for any precursor on a layer. These are calculated steps on ideal slabs, and no forecast of whether or where a film grows, even where the methods agree. A rule that we built on such steps called 22 of 50 published cases of selective deposition rightly (44%), where always saying “no selectivity” gets 25."], "members": [{"member": "H₂ [hydrogen]", "note": "C₃H₇O* + H₂ → iPrOH + H*. Its cell is the wider one. ", "r²SCAN+rVV10": 0.53, "rev-vdW-DF2": 0.55, "optB88-vdW": 0.63}, {"member": "H₂O [water]", "note": "C₃H₇O* + H₂O → iPrOH + OH*. In r²SCAN+rVV10 its products lie 0.77 eV above that top, which can matter more to its rate. Its cell is the wider one. ", "r²SCAN+rVV10": 0.16, "rev-vdW-DF2": 0.08, "optB88-vdW": 0.1}], "agreement": {"margin": 0.03, "all methods": {"on_each_member's_sign": {"agree": 2, "disagree": 0}, "on_each_pair's_order": {"agree": 1, "disagree": 0}}, "rev-vdW-DF2 against r²SCAN+rVV10": {"on_each_member's_sign": {"agree": 2, "disagree": 0}, "on_each_pair's_order": {"agree": 1, "disagree": 0}, "mean_difference": -0.03, "mean_absolute_difference_as_percent_of_the_mean_size": 14.5, "mean_absolute_difference_in_changes_between_members_as_percent_of_their_mean_size": 27.0}, "optB88-vdW against r²SCAN+rVV10": {"on_each_member's_sign": {"agree": 2, "disagree": 0}, "on_each_pair's_order": {"agree": 1, "disagree": 0}, "mean_difference": 0.02, "mean_absolute_difference_as_percent_of_the_mean_size": 23.2, "mean_absolute_difference_in_changes_between_members_as_percent_of_their_mean_size": 43.2}}}, {"quantity": "the fastest reaction's effective free-energy barrier G at 250 °C and 10 Pa, in eV, such that its rate for a site is (kT/h) exp(−G/kT)", "methods_and_checks": ["Each member is the first loss from one small, full layer, of a molecule from its better-held half (or of the nearest pairs, for a disulfide). A molecule's going back as it came is left out of the losses by heat. Which sorts were searched depends on what lies near those molecules, such as a proton of the face's, so a difference between members may be their packings' doing. A lower path, or another reaction altogether, may exist. Plane-wave PAW DFT on slabs in the DFT code. Learned potentials proposed the structures, r²SCAN+rVV10 converged them, and any other method is a single point on those. Energies have no zero-point terms. The fastest of the searched reactions is taken for each member, by transition-state theory at 250 °C and 10 Pa, so its sort can change along the series. No rate can exceed the gas's collisions with a site. A star marks what is bound to the surface, and an amorphous face is one small patch, whose sites may not be typical. A product can fall back until its by-product leaves, or until a further step uses it up, which is assumed to take a second. An H atom that splits off an arriving molecule on a metal is assumed not to return. This method's transition states missed our check against measurements: r²SCAN+rVV10 put 18 of 19, mostly of small molecules on silicon and metals, lower against the gas than experiments do, and was off by 0.38 eV on average (76% of their mean size, or 3.7 decades in a rate at 250 °C), and rev-vdW-DF2 by 0.30 eV (59%). A second check judged r²SCAN+rVV10's mean errors by pass marks that we fixed beforehand. Its measurements are mostly of small molecules, and its desorptions mostly of weakly bound ones, near 200 K. The 55 free-energy barriers to desorption from metals were 22% off, mostly too high, which passes, but is no better than guessing one value for all (rev-vdW-DF2 was 30% off, mostly too low, and misses). Without Au and Ag r²SCAN+rVV10's error is 32%, which would miss. The 31 on bare oxides and graphite were 18% off, which passes (rev-vdW-DF2 was 29% off, and misses). The 20 prefactors of desorption were 1.5 decades off, mostly too high, which only just passes, but is no better than guessing one value for all. The 16 free-energy barriers to a first reaction on metals were 26% off, mostly too low, which misses (rev-vdW-DF2 was 26% off, mostly too low, and misses). The 14 free-energy barriers to a layer's decomposition on metals were 51% off, mostly too high, which misses, and is no better than guessing one value for all (rev-vdW-DF2 was 50% off, and misses). The worst was four times too high, in a perfect layer that left its fragments no free site, and 3 more layers gave no value. The 10 chances that a precursor reacts at a collision were 4.2 decades off, too high in 8, which misses, and is no better than guessing one value for all (rev-vdW-DF2 was 4.0 decades off, too high in 8, and misses). About half of those references are our estimates from the dose that saturates a face, whereas the calculation is for its best site. The 12 chances that H₂ or CH₄ reacts at a collision with a metal were 1.6 decades off, too high in 12, which passes (rev-vdW-DF2 was 1.0 decades off, too high in 10, and passes). The 43 full layers' densities were 27% off, which misses. On metals the outcome was right for 42 of 43 molecules that react on heating, and 18 of 27 that leave whole, which misses. Another 5 of its slowest cases hadn't ended. No rate was checked for a precursor of Mo, Ru or Hf, on a native oxide, or for any precursor on a layer. These are calculated steps on ideal slabs, and no forecast of whether or where a film grows, even where the methods agree. A rule that we built on such steps called 22 of 50 published cases of selective deposition rightly (44%), where always saying “no selectivity” gets 25."], "members": [{"member": "H₂ [hydrogen]", "note": "C₃H₇O* + H₂ → iPrOH + H*. In r²SCAN+rVV10 that rate is 10^-1.8 s⁻¹. Its cell is the wider one. ", "r²SCAN+rVV10": 1.54, "rev-vdW-DF2": 1.56, "optB88-vdW": 1.62}, {"member": "H₂O [water]", "note": "C₃H₇O* + H₂O → iPrOH + OH*. In r²SCAN+rVV10 its products lie 0.77 eV above that top, which can matter more to its rate. In r²SCAN+rVV10 that rate is 10^1.3 s⁻¹. Its cell is the wider one. ", "r²SCAN+rVV10": 1.22, "rev-vdW-DF2": 1.15, "optB88-vdW": 1.26}], "agreement": {"margin": 0.05, "all methods": {"on_each_member's_sign": {"agree": 2, "disagree": 0}, "on_each_pair's_order": {"agree": 1, "disagree": 0}}, "rev-vdW-DF2 against r²SCAN+rVV10": {"on_each_member's_sign": {"agree": 2, "disagree": 0}, "on_each_pair's_order": {"agree": 1, "disagree": 0}, "mean_difference": -0.025, "mean_absolute_difference_as_percent_of_the_mean_size": 3.3, "mean_absolute_difference_in_changes_between_members_as_percent_of_their_mean_size": 28.1}, "optB88-vdW against r²SCAN+rVV10": {"on_each_member's_sign": {"agree": 2, "disagree": 0}, "on_each_pair's_order": {"agree": 1, "disagree": 0}, "mean_difference": 0.06, "mean_absolute_difference_as_percent_of_the_mean_size": 4.3, "mean_absolute_difference_in_changes_between_members_as_percent_of_their_mean_size": 12.5}}}]}